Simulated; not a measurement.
{"formula": "La12Ni5Sn", "space_group": "Immm", "property": "electric field gradients and quadrupole couplings", "method": {"name": "r²SCAN", "program": "our DFT code", "known_error": "In our tests on 74 crystals, 83 quadrupole couplings of various elements lay typically 10% from the measured ones, and within 25% four times in five, though small ones can be far off."}, "notes": ["The gradients are for atoms at rest. Vzz is the tensor's principal value of largest size. A coupling is the size of eQVzz/h, for the isotope's tabulated quadrupole moment Q (Stone, IAEA, INDC(NDS)-0833, 2021). A site's number counts its element's sites in the structure's order.", "Spin–orbit coupling is left out, which can move the gradients at and beside Sn. In our tests it moved some heavy elements' by next to nothing, and Bi's in Bi₂Se₃ by over half."], "caution": "Some of these results are doubtful; see the notes after them.", "values": {"sites": {"La1": {"Vzz_1e21_V_per_m2": -9.45, "asymmetry": 0.29, "Vzz_axis": "at 47° to its shortest bond (to Ni)", "isotope": "139La", "quadrupole_coupling_size_MHz": 47.1, "highest_NQR_line_MHz": 10.0}, "La2": {"Vzz_1e21_V_per_m2": -5.16, "asymmetry": 0.2, "Vzz_axis": "towards a neighbouring Ni", "isotope": "139La", "quadrupole_coupling_size_MHz": 25.7, "highest_NQR_line_MHz": 5.49}, "La3": {"Vzz_1e21_V_per_m2": -3.77, "asymmetry": 0.5, "Vzz_axis": "at 28° to its shortest bond (to Ni)", "isotope": "139La", "quadrupole_coupling_size_MHz": 18.8, "highest_NQR_line_MHz": 3.91}, "Ni1": {"Vzz_1e21_V_per_m2": -9.8, "asymmetry": 0.02, "isotope": "61Ni", "quadrupole_coupling_size_MHz": 38.4, "highest_NQR_line_MHz": 19.2}, "Ni2": {"Vzz_1e21_V_per_m2": 5.67, "asymmetry": 0.53, "isotope": "61Ni", "quadrupole_coupling_size_MHz": 22.2, "highest_NQR_line_MHz": 11.6}, "Ni3": {"Vzz_1e21_V_per_m2": 6.4, "asymmetry": 0.57, "isotope": "61Ni", "quadrupole_coupling_size_MHz": 25.1, "highest_NQR_line_MHz": 13.2}, "Sn": {"Vzz_1e21_V_per_m2": -4.21, "asymmetry": 0.65}}}, "structure": {"cell": {"a": 9.737, "b": 10.085, "c": 10.626}, "sites": [["La", "8l", 0, 0.1847, 0.1957], ["La", "8m", 0.3135, 0, 0.3272], ["La", "8n", 0.3102, 0.1793, 0], ["Ni", "2a", 0, 0, 0], ["Ni", "4g", 0, 0.3667, 0], ["Ni", "4j", 0.5, 0, 0.1253], ["Sn", "2c", 0.5, 0.5, 0]], "relaxed_in": "r²SCAN", "starting_structure": "a calculated one from the Alexandria database"}, "ground_state": {"method": "r²SCAN", "program": "our DFT code", "energy_above_hull_meV_per_atom": 0, "magnetic_order": "none"}, "notes_on_the_results": {"notes": ["The gradient at Ni1, Ni2 and Ni3 is less sure than the known error says. In our repeats of gradients over 0.3 × 10²¹ V/m² that passed our other checks, our DFT code's and VASP's sizes differed by over a quarter at 17 of 48 sites of Ni and 12 of 44 of Ir, against 4% of all others.", "At Ni1, Ni2, Ni3 and Sn, a coarser mesh of k-points may change the gradient by up to a quarter, or by 0.04 × 10²¹ V/m² where it is small."]}, "run_times": {"this_property": ["Our DFT code, r²SCAN single point with electric field gradients, 2 runs (18 atoms): 20 s (192 k-points) and 49 s (384 k-points) on 16 vCPUs (AMD EPYC)."]}}